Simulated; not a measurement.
{"formula": "YCu2In", "space_group": "Fm-3m", "property": "optical response and colour of a metal", "method": {"name": "r²SCAN", "program": "dft", "known_error": "In our tests on 21 metals, its reflectance near 633 nm missed the measured one by 4 percentage points in the median, but by 19 to 28 in copper, TiN and AuAl₂, and in an earlier test by 38 in VN."}, "notes": ["The spectrum is that of independent particles, without local fields or spin–orbit coupling. The free electrons' damping isn't calculated, but taken as 0.1 eV. The transitions between bands are smeared by 0.1 eV, and their lifetimes, which would smooth peaks and dips, are left out.", "A reflectance is a flat surface's at normal incidence, and the colour is that of its mirror reflection in daylight. They and ε are means over polarisations. The film is free-standing and has that mean ε, and the sunlight is AM1.5G. The sphere is far smaller than the wavelength, and a value for a range is a mean over photon energy. The dip is the lowest clear local minimum from 390 to 750 nm, and its place is only rough.", "r²SCAN puts the filled d bands of Cu too high, so any transitions from them begin too low, in a true metal by some tenths of an eV.", "The lowest plasmon is taken as the first energy at which ε₁ rises through zero with an ε₂ under 2, or under 5 if that zero is sharp. The strongest peak of energy loss can lie far higher. Over 8 eV ε₁ often grazes zero, so the plasmon can be many eV wide, and another zero could have counted. Its energy hasn't been tested against measurement."], "structure": {"cell": {"a": 6.596}, "sites": [["Y", "4a", 0, 0, 0], ["Cu", "8c", 0.25, 0.25, 0.25], ["In", "4b", 0.5, 0.5, 0.5]], "relaxed_in": "r²SCAN", "starting_structure": "a measured one from the Crystallography Open Database"}, "values": {"unscreened_plasma_energy_of_free_electrons_eV": 5.0, "lowest_plasmon_eV": 13.14, "interband_onset_eV": null, "reflectance_percent": {"450 nm": 43, "550 nm": 54, "633 nm": 48, "650 nm": 47}, "permittivity_at_633_nm": {"ε1": 3.6, "ε2": 17}, "dip_in_reflectance": {"wavelength_nm": 660, "reflectance_percent": 47}, "interband_ε2": {"0.5 eV": 16, "0.75 eV": 17, "1 eV": 26, "1.25 eV": 23, "1.5 eV": 19, "2 eV": 18, "3 eV": 13, "5 eV": 8.6}, "colour_CIELAB": {"L*": 78, "a*": -7, "b*": 7, "C*": 10}, "sunlight_absorbed_by_an_opaque_piece_percent": 45, "daylight_through_a_10_nm_film_percent": 25, "absorption_of_a_small_sphere_in_water_um2_per_um3": {"400 to 700 nm": 17, "700 to 1350 nm": 6.8}, "mean_interband_ε2_from_800_to_2500_nm": 21}, "ground_state": {"method": "r²SCAN", "program": "dft", "energy_above_hull_meV_per_atom": 42, "magnetic_order": "none"}, "notes_on_the_results": {"notes": ["The mean ε₁ first rises through zero at 1.73 eV, but with an ε₂ of 17 that is too damped to count as a plasmon. The lowest zero that is sharp, or has little loss, is the plasmon at 13.14 eV.", "Up to 8 eV, the mean ε₂ of the transitions between bands has local peaks of 26 at 1.0 eV and 19 at 2.2 eV. It is already over 1 at 0.3 eV, the lowest energy that is looked at, so no onset is given. A clear window, in which it stays under 1 just above the plasmon, is looked for only where the plasmon lies under 5 eV.", "The absorption of a small sphere of it in water has no strong, clear peak between 0.5 and 5 eV, but rises to 61 μm² per μm³ by 5 eV. The sphere's plasmon needs ε₁ near −3.5 and a small ε₂."]}, "run_times": {"this_property": ["r²SCAN single point with independent-particle optics (4 atoms, 1,024 k-points, 27 empty bands): 1.9 min on 4 vCPUs (Intel Xeon)."]}}